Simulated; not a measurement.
{"formula": "MoN2F4", "space_group": "P-1", "property": "band gap and magnetic moments under pressure", "method": {"name": "r²SCAN+U+rVV10 (U = 2.7 eV on Mo), from cells of slightly less and more volume with the shape and atoms relaxed, at 0 K", "program": "dft", "known_error": "In our tests of r²SCAN on nine mostly stiff crystals without moments, the gap's dE/d ln V was on average 1.0 eV from the measured one and its dE/dP 7 meV per GPa, though a soft crystal's error per GPa can be many times that, and those tests say nothing of a magnet's slopes."}, "notes": ["Its molecules, chains or layers are only weakly bound to one another, so the modulus, and any slope per GPa, is rough.", "The remaining notes are on the crystal's structure and ground state.", "r²SCAN+U+rVV10 can choose the wrong magnetic order, or give one to a crystal that really has none."], "caution": "Some of these results are doubtful; see the notes after them.", "structure": {"cell": {"a": 3.276, "b": 4.461, "c": 8.276, "alpha": 114.96, "beta": 91.38, "gamma": 91.27}, "sites": [["Mo", "1a", 0, 0, 0], ["N", "2i", 0.5389, 0.1103, 0.4897], ["F", "2i", -0.0034, 0.7877, 0.1535], ["F", "2i", 0.4999, 0.7358, 0.8681]], "relaxed_in": "r²SCAN+U+rVV10 (U = 2.7 eV on Mo)", "starting_structure": "a calculated one from the Alexandria database"}, "values": {"gap_slope_with_pressure_meV_per_GPa": 16.1, "gap_slope_with_log_volume_eV": -0.18, "least_direct_gap_slope_with_log_volume_eV": -0.15, "log_moment_slope_with_log_volume": 0.03, "hydrostatic_bulk_modulus_GPa": 11.4}, "ground_state": {"method": "r²SCAN+U+rVV10", "program": "dft", "energy_above_hull_meV_per_atom": 70, "band_gap_eV": 1.89, "magnetic_order": "antiferromagnetic"}, "notes_on_the_results": {"notes": ["With 2% less and more volume (steps of 0.02 in ln V), and the shape and atoms relaxed, in the same magnetic order, the pressure changes by +0.25 and −0.20 GPa, which is a bulk modulus of 11.4 GPa. Each 1% of volume changes a by 0.02%, b by 0.36% and c by 0.49%, and the angles too.", "The r²SCAN+U+rVV10 gap changes by +4 meV when squeezed and by −3 meV when stretched, so dE/d ln V is −0.18 eV and dE/dP is 16.1 meV per GPa.", "The least direct gap changes by +3 meV when squeezed and by −3 meV when stretched, so its dE/d ln V is −0.15 eV and its dE/dP is 13.2 meV per GPa.", "The integral of the spin density's size, which is 0.30 μB per atom, changes by −0.06% when squeezed and by +0.06% when stretched, so d ln m/d ln V is 0.03.", "A slope of under 1 eV in the volume is within the method's error, so even its sign is unsure.", "The remaining notes are on the crystal's structure and ground state.", "The gap in r²SCAN+U+rVV10 may be too narrow, but a U on Mo or W can also open a gap in a crystal that is really a metal.", "A U works against bonds between atoms of Mo or W, and favours moments in their place: in our tests with r²SCAN, it removed the pairs of MoO₂'s measured structure, and took the real La₂Mo₂O₇ from 9 to 67 meV per atom above the hull. Here such atoms have moments and lie near enough to bond, so those moments, the structure and any gap may be false, and the crystal may seem more stable than it is."]}, "run_times": {"this_property": ["r²SCAN+U+rVV10 relaxation in a fixed cell, 11 runs (28 atoms, 96 k-points, spin-polarised): from 36 s (2 steps) to 3.0 min (8 steps) on 16 vCPUs (AMD EPYC), summing to 16 min.", "r²SCAN+U+rVV10 single point with band energies, 3 runs (28 atoms, 96 k-points, bands at 65 k-points, spin-polarised): 37 to 58 s each on 16 vCPUs (AMD EPYC), summing to 2.2 min.", "Together these used 4.7 vCPU-hours."]}}